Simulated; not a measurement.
{"formula": "Sr2YGeSe5", "space_group": "Cmc2_1", "property": "band gap", "method": {"name": "HSE06, without phonons or spin–orbit coupling", "program": "dft", "known_error": "In our tests HSE06 closed several narrow gaps, of up to 0.3 eV, and an optical one of 0.75 eV. A zero can also be false where the real crystal has a lower symmetry."}, "notes": ["The calculation keeps the crystal's symmetry, so it could miss a gap that needs orbitals or charges to order, or atoms to pair."], "values": {"band_gap_eV": 0.0}, "structure": {"cell": {"a": 4.358, "b": 18.088, "c": 12.403}, "sites": [["Sr", "4a", 0, 0.118, 0], ["Sr", "4a", 0, 0.1225, 0.3576], ["Y", "4a", 0, 0.2065, 0.6585], ["Ge", "4a", 0, 0.4452, 0.2445], ["Se", "4a", 0, 0.042, 0.6565], ["Se", "4a", 0, 0.2959, 0.0101], ["Se", "4a", 0, 0.3157, 0.3169], ["Se", "4a", 0, 0.3577, 0.6773], ["Se", "4a", 0, 0.4984, 0.918]], "relaxed_in": "r²SCAN+rVV10", "starting_structure": "a calculated one from the Alexandria database"}, "ground_state": {"method": "r²SCAN+rVV10", "program": "dft", "energy_above_hull_meV_per_atom": 44, "band_gap_eV": 0.0, "magnetic_order": "none"}, "run_times": {"this_property": ["HSE06 single point with band energies (18 atoms, 48 k-points, bands at 5 k-points): 73 s on 32 vCPUs (Intel Xeon)."]}}